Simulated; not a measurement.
{"formula": "BaGaAs", "space_group": "Cm", "property": "refractive index and optical absorption", "method": {"name": "r²SCAN+rVV10 by independent particles, moved to HSE06's gap, without excitons, local fields, phonons or spin–orbit coupling", "program": "dft", "known_error": "In our tests on 54 crystals with direct gaps over 1.2 eV, it missed the refractive index measured below the gap by 3% on average, while Abbe numbers were about a quarter too high, and absorption near the edge was often only half the measured."}, "notes": ["Coordinates of k are in the reciprocal axes of the conventional cell."], "caution": "The crystal's structure or ground state is in some doubt; see the notes after the results.", "structure": {"cell": {"a": 11.878, "b": 4.436, "c": 6.83, "beta": 108.18}, "sites": [["Ba", "2a", 0, 0, 0], ["Ba", "2a", 0.3454, 0, 0.4294], ["Ga", "2a", 0.0735, 0, 0.5478], ["Ga", "2a", 0.6482, 0, 0.7836], ["As", "2a", 0.2746, 0, 0.8803], ["As", "2a", 0.6287, 0, 0.3663]], "relaxed_in": "r²SCAN+rVV10", "starting_structure": "a calculated one from the Alexandria database"}, "values": {"refractive_index_at_long_wavelengths": 3.87, "electronic_permittivity": 15.3, "refractive_index_at_589_nm": 4.3, "refractive_index_at_589_nm_by_polarisation": {"at 17° from c": 3.76, "at 35° from a": 3.86, "along b": 5.27}, "birefringence_at_long_wavelengths": 1.317, "birefringence_at_589_nm": 1.511, "abbe_number": null, "onset_of_direct_absorption_at_1_per_μm_eV": 1.15, "onset_above_band_gap_eV": 0.59, "onset_of_direct_absorption_at_10_per_μm_eV": 1.44, "direct_absorption_at_589_nm_per_μm": 37, "efficiency_of_an_ideal_solar_cell_0.5_μm_thick_by_direct_absorption_percent": 11.1}, "ground_state": {"method": "r²SCAN+rVV10", "program": "dft", "energy_above_hull_meV_per_atom": 116, "magnetic_order": "none"}, "notes_on_the_results": {"notes": ["Every transition is moved up by 0.22 eV, which makes the least direct gap 1.14 eV, as in HSE06. The band gap in HSE06 is 0.56 eV, and without phonons nothing is absorbed between the two.", "The transition across r²SCAN+rVV10's least direct gap, at a point near k = (0, 0, 0.36), is weak: its Kane energy 2|p|²/m is 0.13 eV, as a mean over polarisations. The first transition at that point whose mean Kane energy is 1 eV or more lies 1.04 eV higher.", "The polarisations' onsets lie close together: their spread, from where one reaches 1 per μm to where all do, is 0.08 eV.", "Up to 8 eV, the mean ε₂, smoothed by 0.1 eV, has a peak of 18 at 1.9 eV.", "Light of 589 nm lies above the direct gap, so the index there is the real part of a complex one, which we haven't tested and which can change fast with the wavelength. The mean index doesn't rise from 656 nm to 486, where it is 4.59 and 3.91, so it has no Abbe number.", "The mean indices, the absorption, its onsets and the efficiency are from n and k averaged over the three principal polarisations, whose permittivities are the eigenvalues of the complex tensor. The electronic permittivity is the mean of those eigenvalues in the static limit, and so needn't be the mean index squared. At 589 nm the three polarisations have indices of 3.81, 3.82 and 5.27, and coefficients 4πk/λ of 13, 24 and 73 per μm. The principal polarisations aren't all linear here, so their indices differ from those of linear ones, which give the birefringence. Where the polarisations differ much, a real film or powder can be far from their mean, depending on its grains' size and orientation.", "Sunlight (AM1.5G) offers 64.2 mA/cm² above the band gap of 0.56 eV, of which a film 500 nm thick on a mirror, with no reflection at its front, absorbs 42.0 by direct transitions. With only the radiative loss of a perfect absorber with that gap, a film's efficiency would be 11.1%. With so indirect a gap a real film also absorbs with a phonon's help, as silicon does, and could be far more efficient.", "The onsets share the error of HSE06's gap. In our tests on 27 semiconductors to which it gave under 1 eV, HSE06 missed the measured gap by 0.2 eV on average.", "The remaining notes are on the crystal's structure and ground state.", "In r²SCAN+rVV10, a gap as narrow as this crystal's is often half the real one, or less."]}, "run_times": {"this_property": ["HSE06 single point with band energies (6 atoms, 100 k-points, bands at 8 k-points): 43 s on 16 vCPUs (Intel Xeon).", "r²SCAN+rVV10 single point with independent-particle optics (6 atoms, 200 k-points, 100-point k-mesh for the optics, 79 bands, k·p interpolation between the k-points): 75 s on 4 vCPUs (Intel Xeon).", "r²SCAN+rVV10 single point with independent-particle optics (6 atoms, 200 k-points, 1 k-point for the optics, 21 empty bands): 70 s on 4 vCPUs (Intel Xeon).", "Together these used 21 vCPU-minutes."]}}